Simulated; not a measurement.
{"formula": "Eu3Al2P4", "space_group": "C2/c", "property": "relaxed structure and formation energy", "method": {"name": "r²SCAN", "program": "dft", "known_error": "On compounds other than oxides and halides in our tests, it missed measured formation enthalpies by 0.06 eV per atom and volumes by 1.6% on average. Its competing phases and elements may have used any of our builds. Put on one zero, their energies agreed within 0.13 meV per atom in nine of ten, but about one magnetic run in fifty ended in another state."}, "notes": ["A learned potential took the relaxation's first steps, and DFT finished it. No distortion of lower symmetry was looked for, except any that an order of spins or orbitals brings, so the crystal may be unstable against one.", "The hull is built from a list of measured and predicted phases of these elements, in the same method. Most of those were relaxed by a learned potential and then loosely by DFT, which in a few left the potential's cell as it was.", "A label such as Eu1 counts that element's sites, in the structure's order.", "r²SCAN can make the volume of a compound of divalent Eu 5% too small.", "r²SCAN can choose the wrong magnetic order in a metal."], "caution": "Some of these results are doubtful; see the notes after them.", "values": {"formation_energy_eV_per_atom": -1.2, "energy_above_hull_meV_per_atom": 0, "cohesive_energy_eV_per_atom": 4.23, "band_gap_eV": 0.0, "states_at_fermi_level_per_eV_per_atom": 0.07, "unenhanced_sommerfeld_coefficient_mJ_per_K2_per_mol_of_atoms": 0.16, "density_g_per_cm3": 4.97, "volume_Å3_per_atom": 23.54, "magnetic_order": "ferromagnetic", "kind_of_order_is_decided_in_this_method": true, "net_moment_μB_per_formula_unit": 21.0, "dimensions_of_bonding": 3, "is_polar": false, "nearest_neighbours_Å": {"Al–P": 2.37, "Eu–P": 2.93}, "neighbours": {"Eu1": "6 P (2 at 2.93, 2 at 2.98 and 2 at 3.10 Å), 4 Al (2 at 3.45 and 2 at 3.62 Å) and 4 Eu (2 at 3.66 and 2 at 3.82 Å) [EuP₆ octahedron, angles 77 to 105°]", "Eu2": "6 P at 2.94 to 3.37 Å, 3 Al (1 at 3.42, 1 at 3.67 and 1 at 3.72 Å) and 1 Eu at 3.66 Å [EuP₆ octahedron, uneven bonds, angles 78 to 106°]", "Al": "4 P at 2.37 to 2.43 Å, 1 Al at 2.99 Å and 2 Eu at 3.42 and 3.45 Å [AlP₄ tetrahedron, angles 101 to 118°]", "P1": "2 Al at 2.41 and 2.43 Å (76° apart) and 5 Eu at 3.05 to 3.37 Å", "P2": "2 Al at 2.37 and 2.38 Å (120° apart) and 4 Eu (1 at 2.93, 1 at 2.94 and 2 at 2.98 Å)"}, "lowest_mixture_of_other_formulas": [{"formula": "Eu3AlP3", "space_group": "Pnma", "share_of_atoms": 0.778, "formation_energy_eV_per_atom": -1.284, "structure_is_by_analogy": true}, {"formula": "AlP", "space_group": "F-43m", "share_of_atoms": 0.222, "formation_energy_eV_per_atom": -0.746, "structure_is_from": "the Materials Project"}], "energy_above_that_mixture_meV_per_atom": -36}, "measured": ["Measured on Eu3Al2P4 (phase not stated): density 4.858 g/cm³ (single crystal, 200 K, X-ray density, X-ray diffraction)."], "structure": {"cell": {"a": 12.925, "b": 10.024, "c": 6.542, "beta": 90.12}, "sites": [["Eu", "4e", 0, 0.098, 0.25], ["Eu", "8f", 0.1204, 0.3708, 0.5351], ["Al", "8f", 0.2047, 0.1242, 0.9149], ["P", "8f", 0.1156, 0.3249, 0.025], ["P", "8f", 0.1584, 0.0827, 0.5698]], "relaxed_in": "r²SCAN", "before_relaxation": {"source": "a calculated one from the Materials Project", "space_group": "C2/c", "cell": {"a": 12.947, "b": 10.033, "c": 6.554, "beta": 90.19}, "sites": [["Eu", "4e", 0, 0.098, 0.25], ["Eu", "8f", 0.1205, 0.3708, 0.536], ["Al", "8f", 0.2045, 0.1241, 0.9147], ["P", "8f", 0.1162, 0.3245, 0.0253], ["P", "8f", 0.1587, 0.0824, 0.5701]]}}, "notes_on_the_results": {"notes": ["The states at the Fermi level are averaged over about 0.1 eV. Its bands overlap so little that this average may be what gives it most of them, so they and the Sommerfeld coefficient are only rough.", "Through its 6 P, Eu1 shares faces with 2 Eu, edges with 2 Eu and 4 Al, and corners with 10 Eu (Eu–P–Eu 120 to 148°) and 4 Al. Through its 6 P, Eu2 shares a face with 1 Eu, edges with 6 Eu and 3 Al, and corners with 7 Eu (Eu–P–Eu 120 to 164°) and 6 Al. Through its 4 P, Al shares edges with 5 Eu and 1 Al, and corners with 8 Eu and 2 Al (Al–P–Al 120°).", "The formation energy is relative to distorted bcc Eu (antiferromagnetic in r²SCAN), fcc Al and black P (measured enthalpies usually start from red P or else from white P, which lies higher).", "Another structure of this formula, one built by analogy with a form of Eu₃In₂P₄, in space group Pnnm, lies 5 meV per atom above the crystal, which counts as a tie, and has nearly the same volume.", "The relaxed crystal is itself among the listed phases, one from the Materials Project, and the Materials Project or the COD lists a sample in its space group.", "Any gap is under 0.05 eV, as the valence and conduction bands touch or nearly do. r²SCAN puts europium's filled 4f states too high, which often closes a gap, and then makes its magnetic order unreliable. In that functional the crystal's electrons nearly fill whole bands, so the real one may well be a semiconductor."]}, "run_times": {"relaxation_and_ground_state": ["r²SCAN single point (18 atoms, 24 k-points, spin-polarised): 28 s on 4 vCPUs (AMD EPYC).", "r²SCAN single point, 15 runs (spin-polarised): from 14 s (18 atoms, 96 k-points, light settings) to 65 s (18 atoms, 216 k-points) on 16 vCPUs (AMD EPYC), summing to 7.6 min.", "r²SCAN relaxation (18 atoms, 90 k-points, spin-polarised, 5 steps): 31 s on 16 vCPUs (AMD EPYC).", "r²SCAN single point with band energies, 3 runs (18 atoms, 216 k-points, spin-polarised): from 41 s (bands at 16 k-points) to 70 s (bands at 173 k-points) on 16 vCPUs (AMD EPYC), summing to 2.6 min.", "Together these used 2.9 vCPU-hours."]}}